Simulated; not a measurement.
{"formula": "LaNi4As3", "space_group": "P4/mmm", "property": "electric field gradients and quadrupole couplings", "method": {"name": "r²SCAN", "program": "our DFT code", "known_error": "In our tests on 74 crystals, 83 quadrupole couplings of various elements lay typically 10% from the measured ones, and within 25% four times in five, though small ones can be far off."}, "notes": ["The gradients are for atoms at rest. Vzz is the tensor's principal value of largest size. A coupling is the size of eQVzz/h, for the isotope's tabulated quadrupole moment Q (Stone, IAEA, INDC(NDS)-0833, 2021). A site's number counts its element's sites in the structure's order.", "The gradient at Ni is less sure than the known error says. In our repeats of gradients over 0.3 × 10²¹ V/m² that passed our other checks, our DFT code's and VASP's sizes differed by over a quarter at 17 of 48 sites of Ni and 12 of 44 of Ir, against 4% of all others."], "caution": "Some of these results are doubtful; see the notes after them.", "values": {"sites": {"La": {"Vzz_1e21_V_per_m2": 1.26, "asymmetry": 0.0, "isotope": "139La", "quadrupole_coupling_size_MHz": 6.29, "highest_NQR_line_MHz": 1.35}, "Ni": {"Vzz_1e21_V_per_m2": -1.58, "asymmetry": 0.24, "isotope": "61Ni", "quadrupole_coupling_size_MHz": 6.19, "highest_NQR_line_MHz": 3.12}, "As1": {"Vzz_1e21_V_per_m2": 3.89, "asymmetry": 0.0, "Vzz_axis": "along c", "isotope": "75As", "quadrupole_coupling_size_MHz": 29.3, "highest_NQR_line_MHz": 14.6}, "As2": {"Vzz_1e21_V_per_m2": 10.1, "asymmetry": 0.0, "Vzz_axis": "along c", "isotope": "75As", "quadrupole_coupling_size_MHz": 76.0, "highest_NQR_line_MHz": 38.0}}}, "structure": {"cell": {"a": 3.991, "c": 8.007}, "sites": [["La", "1a", 0, 0, 0], ["Ni", "4i", 0, 0.5, 0.3388], ["As", "1b", 0, 0, 0.5], ["As", "2h", 0.5, 0.5, 0.1866]], "relaxed_in": "r²SCAN", "starting_structure": "a calculated one from the Alexandria database"}, "ground_state": {"method": "r²SCAN", "program": "our DFT code", "energy_above_hull_meV_per_atom": 81, "magnetic_order": "none"}, "notes_on_the_results": {"notes": ["By Löwdin's projections, As1's p orbital along the axis of Vzz holds 1.26 electrons, and the two across it 1.32 each on average; As2's p orbital along the axis of Vzz holds 1.18 electrons, and the two across it 1.32 each on average. These counts move charge from anions to cations, so they compare only between sites with like neighbours, and to about 0.03 electron. In our tests an imbalance of under 0.2 electron followed the gradient poorly.", "At La and Ni, a coarser mesh of k-points may change the gradient by up to a quarter, or by 0.04 × 10²¹ V/m² where it is small."]}, "run_times": {"this_property": ["Our DFT code, r²SCAN single point with electric field gradients (8 atoms, 3,150 k-points): 19 s on 16 vCPUs (AMD EPYC).", "Our DFT code, r²SCAN single point with electric field gradients (8 atoms, 1,440 k-points): 53 s on 4 vCPUs (Intel Xeon).", "Our DFT code, r²SCAN single point (8 atoms, 648 k-points): 46 s on 4 vCPUs (Intel Xeon).", "Together these used 12 vCPU-minutes."]}}